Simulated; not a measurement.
{"series": "Knocking H, kicked with any ligands of its own, off bare Mo(110), along the normal, after a modification (added H)", "what_changes": "the coverage, and with it the site", "about": "These values are gathered from the members' own records, and the series may have further members that aren't given here. A pair of members is compared in the methods that have both. The methods disagree on it if two put it in opposite orders, each by more than any stated margin, and it's otherwise too close to tell if one is within that margin. Signs are counted likewise. A percentage is null where the mean size is within the margin. Agreement between methods doesn't show that they're right.", "quantities": [{"quantity": "the least kick that takes it off, in eV", "methods_and_checks": ["Molecular dynamics in r²SCAN in VASP, on few k-points, with each threshold found to within 3%. Where surfaces are compared, each has one site, chosen for its few bonds to the host, and beside a foreign atom if any is. It needn't be the easiest site. A group's atoms all get the same velocity, and the threshold for a recoil of just one of them could be quite different. A sample was searched again in other functionals. Three thresholds in r²SCAN were checked against electron-beam damage. A threshold's largest part is the energy to free an atom, which was checked by 24 elements' cohesive energies, without zero-point or spin–orbit terms. In r²SCAN those are a mean of 0.36 eV (6%) off, and the differences between elements 0.51 eV (25%), of which 94% have the right sign. The three thresholds meet the marks that were set beforehand, but those differences miss theirs, of 20%, so a comparison between elemental solids is rough."], "members": [{"member": "1 in the cell, or 1.2 per nm²: H from atom 60, with 3 bonds to Mo", "r²SCAN": 3.17}, {"member": "3 in the cell, or 3.6 per nm²: H from atom 36, with 3 bonds to Mo", "r²SCAN": 3.22}, {"member": "4 in the cell, or 4.8 per nm²: H from atom 60, with 3 bonds to Mo", "r²SCAN": 3.16}, {"member": "6 in the cell, or 7.2 per nm²: H from atom 36, with 3 bonds to Mo", "r²SCAN": 3.23}, {"member": "9 in the cell, or 10.7 per nm²: H from atom 37, with 3 bonds to Mo", "r²SCAN": 3.22}, {"member": "12 in the cell, or 14.3 per nm²: H from atom 36, with 3 bonds to Mo", "r²SCAN": 3.22}, {"member": "18 in the cell, or 21.5 per nm²: H from atom 37, with 2 bonds to Mo", "r²SCAN": 2.66}, {"member": "24 in the cell, or 28.6 per nm²: H from atom 74, with 1 bond to Mo", "r²SCAN": 2.76}]}, {"quantity": "the frozen removal energy, in eV", "methods_and_checks": ["In VASP, on few k-points. The energy to take the kicked atoms far away with every atom frozen, theirs and the slab's, as single points on the r²SCAN structure. The slab and the free atoms are each neutral, and each the lowest that a few starting spins led to. The other methods start from r²SCAN's electronic states, and only rVV10 has long-range dispersion. Nothing relaxes, so it's more than a desorption energy. It can't be measured."], "members": [{"member": "1 in the cell, or 1.2 per nm²: H from atom 60, with 3 bonds to Mo", "r²SCAN": 3.15, "r²SCAN+rVV10": 3.19, "PBEsol": 3.24, "RPBE": 2.89}, {"member": "3 in the cell, or 3.6 per nm²: H from atom 36, with 3 bonds to Mo", "r²SCAN": 3.2, "r²SCAN+rVV10": 3.24, "PBEsol": 3.28, "RPBE": 2.93}, {"member": "4 in the cell, or 4.8 per nm²: H from atom 60, with 3 bonds to Mo", "r²SCAN": 3.15, "r²SCAN+rVV10": 3.19, "PBEsol": 3.23, "RPBE": 2.88}, {"member": "6 in the cell, or 7.2 per nm²: H from atom 36, with 3 bonds to Mo", "r²SCAN": 3.21, "r²SCAN+rVV10": 3.25, "PBEsol": 3.3, "RPBE": 2.95}, {"member": "9 in the cell, or 10.7 per nm²: H from atom 37, with 3 bonds to Mo", "r²SCAN": 3.19, "r²SCAN+rVV10": 3.22, "PBEsol": 3.27, "RPBE": 2.91}, {"member": "12 in the cell, or 14.3 per nm²: H from atom 36, with 3 bonds to Mo", "r²SCAN": 3.16, "r²SCAN+rVV10": 3.21, "PBEsol": 3.25, "RPBE": 2.89}, {"member": "18 in the cell, or 21.5 per nm²: H from atom 37, with 2 bonds to Mo", "r²SCAN": 2.63, "r²SCAN+rVV10": 2.68, "PBEsol": 2.79, "RPBE": 2.42}, {"member": "24 in the cell, or 28.6 per nm²: H from atom 74, with 1 bond to Mo", "r²SCAN": 2.72, "r²SCAN+rVV10": 2.75, "PBEsol": 2.9, "RPBE": 2.57}], "agreement": {"margin": 0.1, "all methods": {"on_each_member's_sign": {"agree": 8, "disagree": 0}, "on_each_pair's_order": {"agree": 12, "disagree": 0, "too_close_to_tell": 16}}, "r²SCAN+rVV10 against r²SCAN": {"on_each_member's_sign": {"agree": 8, "disagree": 0}, "on_each_pair's_order": {"agree": 12, "disagree": 0, "too_close_to_tell": 16}, "mean_difference": 0.04, "mean_absolute_difference_as_percent_of_the_mean_size": 1.3, "mean_absolute_difference_in_changes_between_members_as_percent_of_their_mean_size": 3.6}, "PBEsol against r²SCAN": {"on_each_member's_sign": {"agree": 8, "disagree": 0}, "on_each_pair's_order": {"agree": 12, "disagree": 0, "too_close_to_tell": 16}, "mean_difference": 0.106, "mean_absolute_difference_as_percent_of_the_mean_size": 3.5, "mean_absolute_difference_in_changes_between_members_as_percent_of_their_mean_size": 17.1}, "RPBE against r²SCAN": {"on_each_member's_sign": {"agree": 8, "disagree": 0}, "on_each_pair's_order": {"agree": 12, "disagree": 0, "too_close_to_tell": 16}, "mean_difference": -0.246, "mean_absolute_difference_as_percent_of_the_mean_size": 8.1, "mean_absolute_difference_in_changes_between_members_as_percent_of_their_mean_size": 19.0}}}]}